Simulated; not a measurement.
{"series": "A metal's adatom takes a ligand from the terrace and desorbs (the element that it takes: Cl; the atoms of that element that it already has: 4; its other ligands, which are O atoms: 0; the atoms of that element on the cell's terrace: 1)", "what_changes": "the metal and its face", "about": "These values are gathered from the members' own records, and the series may have further members that aren't given here. A pair of members is compared in the methods that have both. The methods disagree on it if two put it in opposite orders, each by more than any stated margin, and it's otherwise too close to tell if one is within that margin. Signs are counted likewise. A percentage is null where the mean size is within the margin. Agreement between methods doesn't show that they're right.", "quantities": [{"quantity": "the reaction energy of the ligand's uptake, to the lowest adsorbed product found, in eV", "methods_and_checks": ["Plane-wave PAW DFT on slabs in the DFT code, with no zero-point terms. A learned potential proposed the structures, r²SCAN+rVV10 converged them, and any other method is a single point on those. This sort of step hasn't been checked against measurements. In a related check of 14 measured bonds of H, O, Cl and I atoms to metals, r²SCAN+rVV10 overbound by a mean 12% (28% in the four with a halogen), where RPBE erred by 5%. RPBE has no dispersion term, so can put a state that dispersion binds, as it does a large adsorbed molecule, far too high. The methods' agreement is therefore also counted without it."], "members": [{"member": "Mo on Mo(110)", "note": "No minimum of the adsorbed product was found."}, {"member": "Nb on Nb(110)", "note": "Its own record lists a doubt. It counts from a form of the surface 0.18 eV below the prepared one.", "r²SCAN+rVV10": 0.93, "rev-vdW-DF2": 0.8, "RPBE": 0.59}, {"member": "Re on Re(0001)", "note": "Its own record lists a doubt. It counts from a form of the surface 0.19 eV below the prepared one.", "r²SCAN+rVV10": 0.93, "rev-vdW-DF2": 0.78, "RPBE": 0.64}, {"member": "Ta on Ta(110)", "note": "Its own record lists a doubt.", "r²SCAN+rVV10": 0.65, "rev-vdW-DF2": 0.59, "RPBE": 0.4}, {"member": "W on W(110)", "note": "Its own record lists a doubt.", "r²SCAN+rVV10": 0.88, "rev-vdW-DF2": 0.84, "RPBE": 0.63}], "agreement": {"margin": 0.03, "all methods but RPBE": {"on_each_member's_sign": {"agree": 4, "disagree": 0}, "on_each_pair's_order": {"agree": 3, "disagree": 2, "too_close_to_tell": 1}}, "all methods": {"on_each_member's_sign": {"agree": 4, "disagree": 0}, "on_each_pair's_order": {"agree": 3, "disagree": 2, "too_close_to_tell": 1}}, "rev-vdW-DF2 against r²SCAN+rVV10": {"on_each_member's_sign": {"agree": 4, "disagree": 0}, "on_each_pair's_order": {"agree": 3, "disagree": 2, "too_close_to_tell": 1}, "mean_difference": -0.095, "mean_absolute_difference_as_percent_of_the_mean_size": 11.2, "mean_absolute_difference_in_changes_between_members_as_percent_of_their_mean_size": 44.9}, "RPBE against r²SCAN+rVV10": {"on_each_member's_sign": {"agree": 4, "disagree": 0}, "on_each_pair's_order": {"agree": 3, "disagree": 1, "too_close_to_tell": 2}, "mean_difference": -0.283, "mean_absolute_difference_as_percent_of_the_mean_size": 33.3, "mean_absolute_difference_in_changes_between_members_as_percent_of_their_mean_size": 34.8}}}, {"quantity": "the desorption energy of the lowest adsorbed product found, in eV", "methods_and_checks": ["Plane-wave PAW DFT on slabs in the DFT code, with no zero-point terms. A learned potential proposed the structures, r²SCAN+rVV10 converged them, and any other method is a single point on those. This sort of step hasn't been checked against measurements. In a related check of 14 measured bonds of H, O, Cl and I atoms to metals, r²SCAN+rVV10 overbound by a mean 12% (28% in the four with a halogen), where RPBE erred by 5%. RPBE has no dispersion term, so can put a state that dispersion binds, as it does a large adsorbed molecule, far too high. The methods' agreement is therefore also counted without it."], "members": [{"member": "Mo on Mo(110)", "note": "No minimum of the adsorbed product was found."}, {"member": "Nb on Nb(110)", "note": "Its own record lists a doubt.", "r²SCAN+rVV10": 6.92, "rev-vdW-DF2": 6.04, "RPBE": 3.88}, {"member": "Re on Re(0001)", "note": "Its own record lists a doubt.", "r²SCAN+rVV10": 5.73, "rev-vdW-DF2": 5.28, "RPBE": 3.06}, {"member": "Ta on Ta(110)", "note": "Its own record lists a doubt.", "r²SCAN+rVV10": 5.72, "rev-vdW-DF2": 4.74, "RPBE": 2.51}, {"member": "W on W(110)", "note": "Its own record lists a doubt.", "r²SCAN+rVV10": 6.13, "rev-vdW-DF2": 5.65, "RPBE": 3.55}], "agreement": {"margin": 0.03, "all methods but RPBE": {"on_each_member's_sign": {"agree": 4, "disagree": 0}, "on_each_pair's_order": {"agree": 5, "disagree": 0, "too_close_to_tell": 1}}, "all methods": {"on_each_member's_sign": {"agree": 4, "disagree": 0}, "on_each_pair's_order": {"agree": 5, "disagree": 0, "too_close_to_tell": 1}}, "rev-vdW-DF2 against r²SCAN+rVV10": {"on_each_member's_sign": {"agree": 4, "disagree": 0}, "on_each_pair's_order": {"agree": 5, "disagree": 0, "too_close_to_tell": 1}, "mean_difference": -0.697, "mean_absolute_difference_as_percent_of_the_mean_size": 11.4, "mean_absolute_difference_in_changes_between_members_as_percent_of_their_mean_size": 49.7}, "RPBE against r²SCAN+rVV10": {"on_each_member's_sign": {"agree": 4, "disagree": 0}, "on_each_pair's_order": {"agree": 5, "disagree": 0, "too_close_to_tell": 1}, "mean_difference": -2.88, "mean_absolute_difference_as_percent_of_the_mean_size": 46.9, "mean_absolute_difference_in_changes_between_members_as_percent_of_their_mean_size": 56.5}}}, {"quantity": "the reaction energy, to the product in the gas, in eV", "methods_and_checks": ["Plane-wave PAW DFT on slabs in the DFT code, with no zero-point terms. A learned potential proposed the structures, r²SCAN+rVV10 converged them, and any other method is a single point on those. This sort of step hasn't been checked against measurements. In a related check of 14 measured bonds of H, O, Cl and I atoms to metals, r²SCAN+rVV10 overbound by a mean 12% (28% in the four with a halogen), where RPBE erred by 5%. RPBE has no dispersion term, so can put a state that dispersion binds, as it does a large adsorbed molecule, far too high. The methods' agreement is therefore also counted without it."], "members": [{"member": "Mo on Mo(110)", "note": "Its own record lists a doubt.", "r²SCAN+rVV10": 8.25, "rev-vdW-DF2": 7.64, "RPBE": 5.31}, {"member": "Nb on Nb(110)", "note": "Its own record lists a doubt. It counts from a form of the surface 0.18 eV below the prepared one.", "r²SCAN+rVV10": 7.84, "rev-vdW-DF2": 6.84, "RPBE": 4.47}, {"member": "Re on Re(0001)", "note": "Its own record lists a doubt. It counts from a form of the surface 0.19 eV below the prepared one.", "r²SCAN+rVV10": 6.65, "rev-vdW-DF2": 6.06, "RPBE": 3.7}, {"member": "Ta on Ta(110)", "note": "Its own record lists a doubt.", "r²SCAN+rVV10": 6.36, "rev-vdW-DF2": 5.32, "RPBE": 2.91}, {"member": "W on W(110)", "note": "Its own record lists a doubt.", "r²SCAN+rVV10": 7.01, "rev-vdW-DF2": 6.49, "RPBE": 4.18}], "agreement": {"margin": 0.03, "all methods but RPBE": {"on_each_member's_sign": {"agree": 5, "disagree": 0}, "on_each_pair's_order": {"agree": 10, "disagree": 0}}, "all methods": {"on_each_member's_sign": {"agree": 5, "disagree": 0}, "on_each_pair's_order": {"agree": 10, "disagree": 0}}, "rev-vdW-DF2 against r²SCAN+rVV10": {"on_each_member's_sign": {"agree": 5, "disagree": 0}, "on_each_pair's_order": {"agree": 10, "disagree": 0}, "mean_difference": -0.752, "mean_absolute_difference_as_percent_of_the_mean_size": 10.4, "mean_absolute_difference_in_changes_between_members_as_percent_of_their_mean_size": 29.2}, "RPBE against r²SCAN+rVV10": {"on_each_member's_sign": {"agree": 5, "disagree": 0}, "on_each_pair's_order": {"agree": 10, "disagree": 0}, "mean_difference": -3.11, "mean_absolute_difference_as_percent_of_the_mean_size": 43.0, "mean_absolute_difference_in_changes_between_members_as_percent_of_their_mean_size": 33.6}}}]}